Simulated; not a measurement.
{"formula": "BaCuBi", "space_group": "P-6m2", "property": "plasma frequency and Fermi velocity", "method": {"name": "r²SCAN+rVV10", "program": "The DFT code and BoltzTraP2 26.3.1", "known_error": "In our tests on 28 metals, its plasma frequencies missed the measured ones by 13% in the median and were mostly too high, most of all in the magnets Fe and FeSn, at 1.7 and 2.6 times the measured."}, "notes": ["BoltzTraP2 interpolated the bands from 440 irreducible k-points. The sums over the Fermi surface are at 300 K, without spin–orbit coupling. The plasma frequency is Drude's, unscreened. All electrons are taken to have one mean free path λ, which isn't calculated. Correlations that make electrons heavier are left out."], "caution": "Some of these results are doubtful; see the notes after them.", "values": {"plasma_frequency_eV": 0.65, "rms_fermi_velocity_1e5_m_per_s": 2.49, "resistivity_times_mean_free_path_1e-16_ohm_m2": 409, "lowest_plasma_frequency_eV": 0.38, "highest_plasma_frequency_eV": 0.75, "resistivity_times_mean_free_path_along_best_axis_1e-16_ohm_m2": 353, "resistivity_times_mean_free_path_along_worst_axis_1e-16_ohm_m2": 599}, "structure": {"cell": {"a": 4.655, "c": 4.846}, "sites": [["Ba", "1a", 0, 0, 0], ["Cu", "1d", "1/3", "2/3", 0.5], ["Bi", "1f", "2/3", "1/3", 0.5]], "relaxed_in": "r²SCAN+rVV10", "starting_structure": "a calculated one from the Alexandria database"}, "ground_state": {"method": "r²SCAN+rVV10", "program": "dft", "energy_above_hull_meV_per_atom": 77, "magnetic_order": "none"}, "notes_on_the_results": {"notes": ["The plasma frequency is 0.75 eV in the ab plane and 0.38 along c, with a root mean square of 0.65. On their own k-mesh, these sums have 0.079 states per eV and atom at the Fermi level.", "The resistivity times λ is 353 × 10⁻¹⁶ Ω m² in the ab plane and 599 along c, with a harmonic mean of 409.", "In this method it has few carriers, whose number rests on a slight overlap of the bands, so these figures are only rough.", "The remaining notes are on the crystal's structure and ground state.", "Another structure of this formula, a measured one (COD 1527798) in space group P6_3/mmc, lies 15 meV per atom below the crystal.", "The ground state's bands, in r²SCAN+rVV10, touch or overlap only slightly, and that functional can close a real gap.", "Spin–orbit coupling takes the ground state's density of states at the Fermi level from 0.09 to 0.14 per eV per atom."]}, "run_times": {"this_property": ["r²SCAN+rVV10 single point with band energies, 5 runs (3 atoms, 648 k-points): from 14 s (bands at 192 k-points) to 22 s (bands at 320 k-points) on 4 vCPUs, summing to 89 s.", "BoltzTraP2, band interpolation and Boltzmann transport, 3 runs (3 atoms, 3 bands): from 4 s (84 irreducible k-points) to 5 s (440 irreducible k-points) on 4 vCPUs (AMD EPYC), summing to 14 s.", "Together these used 6.9 vCPU-minutes."]}}